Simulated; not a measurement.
{"formula": "CaZn11Al", "space_group": "C2/m", "property": "relaxed structure and formation energy", "method": {"name": "r²SCAN", "program": "dft", "known_error": "On alloys and other crystals with few anions or none in our tests, it missed measured formation enthalpies by 0.05 eV per atom and volumes by 1.5% on average. Its competing phases and elements may have used any of our builds. Put on one zero, their energies agreed within 0.13 meV per atom in nine of ten, but about one magnetic run in fifty ended in another state."}, "notes": ["A learned potential took the relaxation's first steps, and DFT finished it. No distortion of lower symmetry was looked for, except any that an order of spins or orbitals brings, so the crystal may be unstable against one.", "The hull is built from a list of measured and predicted phases of these elements, in the same method. Most of those were relaxed by a learned potential and then loosely by DFT, which in a few left the potential's cell as it was.", "The states at the Fermi level are averaged over about 0.1 eV.", "A label such as Zn1 counts that element's sites, in the structure's order.", "The formation energy is relative to fcc Ca, hcp Zn and fcc Al.", "Our list of phases has no other structure of this formula, so none was compared."], "structure": {"cell": {"a": 5.191, "b": 12.452, "c": 6.765, "beta": 112.7}, "sites": [["Ca", "2a", 0, 0, 0], ["Zn", "2c", 0, 0, 0.5], ["Zn", "4e", 0.25, 0.25, 0], ["Zn", "8j", 0.1124, 0.3882, 0.2199], ["Zn", "8j", 0.1764, 0.1779, 0.3541], ["Al", "2d", 0, 0.5, 0.5]], "relaxed_in": "r²SCAN", "before_relaxation": {"source": "a calculated one from the Alexandria database", "space_group": "C2/m", "cell": {"a": 5.346, "b": 12.564, "c": 6.832, "beta": 112.89}, "sites": [["Ca", "2a", 0, 0, 0], ["Zn", "2c", 0, 0, 0.5], ["Zn", "4e", 0.25, 0.25, 0], ["Zn", "8j", 0.1106, 0.3891, 0.2183], ["Zn", "8j", 0.1742, 0.1775, 0.353], ["Al", "2d", 0, 0.5, 0.5]]}}, "values": {"formation_energy_eV_per_atom": -0.149, "energy_above_hull_meV_per_atom": 45, "cohesive_energy_eV_per_atom": 1.83, "band_gap_eV": 0.0, "states_at_fermi_level_per_eV_per_atom": 0.21, "unenhanced_sommerfeld_coefficient_mJ_per_K2_per_mol_of_atoms": 0.48, "density_g_per_cm3": 6.47, "volume_Å3_per_atom": 15.52, "magnetic_order": "none", "dimensions_of_bonding": 3, "is_polar": false, "nearest_neighbours_Å": {"Zn–Zn": 2.55, "Zn–Al": 2.59, "Ca–Zn": 3.13}, "neighbours": {"Ca": "18 Zn at 3.13 to 3.38 Å and 2 Al at 3.38 Å", "Zn1": "8 Zn (4 at 2.58 and 4 at 2.72 Å), 2 Al at 2.60 Å and 2 Ca at 3.38 Å [icosahedron]", "Zn2": "10 Zn at 2.55 to 2.72 Å and 2 Ca at 3.37 Å [icosahedron]", "Zn3": "9 Zn at 2.55 to 2.87 Å, 1 Al at 2.59 Å and 2 Ca at 3.24 and 3.26 Å [distorted icosahedron]", "Zn4": "12 Zn at 2.56 to 3.17 Å, 1 Al at 2.73 Å and 1 Ca at 3.13 Å", "Al": "10 Zn (4 at 2.59, 2 at 2.60 and 4 at 2.73 Å) and 2 Ca at 3.38 Å [icosahedron]"}, "lowest_mixture_of_other_formulas": [{"formula": "Ca4Zn51", "space_group": "R-3", "share_of_atoms": 0.885, "formation_energy_eV_per_atom": -0.196, "structure_is_from": "the Materials Project"}, {"formula": "CaZn2Al2", "space_group": "I4/mmm", "share_of_atoms": 0.063, "formation_energy_eV_per_atom": -0.338, "structure_is_from": "the Materials Project"}, {"formula": "Al", "share_of_atoms": 0.052}], "energy_above_that_mixture_meV_per_atom": 45}, "notes_on_the_results": {"notes": ["The relaxed crystal is itself among the listed phases, one from Alexandria.", "No lower state came from starting with parallel spins."]}, "run_times": {"relaxation_and_ground_state": ["The learned potential PET-MAD, first guess at the structure, which DFT may not use (13 atoms): 16 s on 4 vCPUs (AMD EPYC).", "r²SCAN single point, 2 runs (13 atoms): 17 s (48 k-points, spin-polarised) and 19 s (192 k-points, light settings) on 4 vCPUs (AMD EPYC).", "r²SCAN single point, 3 runs (13 atoms): from 13 s to 14 s (both of those: 192 k-points, spin-polarised, light settings) on 16 vCPUs (AMD EPYC), summing to 40 s.", "r²SCAN relaxation, 2 runs (13 atoms): 17 s (240 k-points, 5 steps) and 22 s (450 k-points, 4 steps) on 16 vCPUs (AMD EPYC).", "r²SCAN single point with band energies (13 atoms, 240 k-points, bands at 338 k-points): 19 s on 16 vCPUs (AMD EPYC).", "Together these used 30 vCPU-minutes."]}}